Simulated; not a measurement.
{"formula": "BaMg2Al2N4", "space_group": "Cm", "property": "orbital make-up of the electronic states", "method": {"name": "r²SCAN, with Löwdin's projections of the states", "program": "our DFT code", "known_error": "In our tests on 61 crystals, our DFT code and VASP agreed within 0.05 eV on a centre and 1 point on a share nine times in ten, but another choice of orbitals often changes a share by 10 to 60% of itself, and typically moves a centre by 0.1 eV, or by 0.3 for an early metal's d and 0.7 for a metal's p."}, "notes": ["Our DFT code projects the states on free atoms' orbitals, made orthogonal by Löwdin's method, and our own script averages over energy, so counts and shares are approximate.", "A shell's centre is the mean energy of the middle 80% of its filled states, over all its element's atoms, and its marks are the means around their 10% and 90% points. Its count includes its share of the bonds, so a formally empty shell has one too.", "What a shell has below the lowest energy that is counted, as in the 2s bands of N, O and F, is left out, so its count can be short.", "Energies are from the valence-band top, and states are counted down to −12 eV, or −17 for Ba 5p. A shell may have gaps between its marks, so its centre is a mean and needn't be a level. Weight in a distant band can pull a mark far out, and the centre too.", "The shares of the highest filled and the lowest empty state are means over any states that are degenerate with them. Those within 0.3 eV can differ, since a flatter band nearby can outweigh that state.", "The rest of the states lies in shells that aren't named, such as most elements' outer s, or in no orbital, as between the atoms. Most metals' empty p shells aren't projected on, so their neighbours' counts and shares take in part of that weight.", "The empty d shell of Ba is projected on for the shares, and not for the counts.", "The d shell of Ba is wide enough to take in part of the neighbours' states, so its weight in the filled states can be too high.", "These states are calculated without spin–orbit coupling, which would split Ba 5p.", "The remaining notes are on the crystal's structure and ground state.", "The gap in r²SCAN is typically 20 to 30% too narrow, by our tests."], "caution": "The crystal's structure or ground state is in some doubt; see the notes after the results.", "structure": {"cell": {"a": 11.581, "b": 3.387, "c": 8.254, "beta": 134.47}, "sites": [["Ba", "2a", 0, 0, 0], ["Mg", "2a", 0.1838, 0, 0.8214], ["Mg", "2a", 0.3785, 0, 0.5513], ["Al", "2a", 0.6459, 0, 0.4567], ["Al", "2a", 0.8155, 0, 0.1887], ["N", "2a", 0.2256, 0, 0.6176], ["N", "2a", 0.4151, 0, 0.2161], ["N", "2a", 0.6161, 0, 0.8714], ["N", "2a", 0.7601, 0, 0.357]], "relaxed_in": "r²SCAN", "starting_structure": "a calculated one, made by putting other elements into a structure from the Materials Project or the Crystallography Open Database and relaxing it with the learned potential PET-OMat"}, "values": {"filled_shells": {"Ba 5p": {"electrons_per_atom": 5.9, "centre_eV": -11.79, "lower_mark_eV": -13.7, "upper_mark_eV": -10.2}, "Al 3p": {"electrons_per_atom": 1.0, "centre_eV": -3.04, "lower_mark_eV": -5.6, "upper_mark_eV": -1.4}, "N 2p": {"electrons_per_atom": 4.8, "centre_eV": -1.88, "lower_mark_eV": -4.3, "upper_mark_eV": -0.5}}, "shares_within_0.3_eV_of_the_valence_band_top_percent": {"N 2p": 93, "Ba 5d": 2, "Al 3p": 1, "the rest": 5}, "shares_within_0.3_eV_of_the_conduction_band_bottom_percent": {"Ba 5d": 81, "Al 3p": 7, "N 2p": 4, "the rest": 8}, "shares_of_the_highest_filled_state_percent": {"N 2p": 95, "Ba 5d": 2, "the rest": 3}, "shares_of_the_lowest_empty_state_percent": {"Ba 5d": 84, "Al 3p": 7, "N 2p": 3, "the rest": 7}}, "ground_state": {"method": "r²SCAN", "program": "our DFT code", "energy_above_hull_meV_per_atom": 6, "magnetic_order": "none"}, "notes_on_the_results": {"notes": ["The highest energy at which Ba 5p holds most of the states is −10.90 eV, and the next band begins 5.40 eV above that.", "The remaining notes are on the crystal's structure and ground state.", "The crystal lies 6 meV per atom above another structure of this formula, one from our own calculations in space group P4/m."]}, "run_times": {"this_property": ["Our DFT code, r²SCAN single point with density of states, 2 runs (9 atoms, 8×8×8 k-mesh, 18×18×18 k-mesh for the density of states): 51 to 64 s each on 16 vCPUs (AMD EPYC).", "Of these, the runs added for the analysis of the shells (methods run: r²SCAN) used 14 vCPU-minutes.", "Of these, the runs added for the analysis of the band edges (methods run: r²SCAN) used 17 vCPU-minutes.", "A calculation may also rest on runs that weren't added for it."]}}